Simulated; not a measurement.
{"formula": "PdGeO4", "space_group": "C2/m", "property": "doping limits", "method": {"name": "r²SCAN+rVV10 supercells of the charged native defects, at one k-point, corrected for their size, and set against HSE06's band edges", "program": "VASP 6.6.1, with our DFT code for the band edges and the permittivity, and pydefect 0.10.1 for the correction", "known_error": "Where two crystals' limits differed by 0.75 eV or more, the one with the lower value had reached the higher measured carrier density in 26 of 26 p-type pairs, mostly against three oxides, and 36 of 47 n-type ones, and in wide gaps the limits can be too hopeful by 0.7 eV or more."}, "notes": ["The limits are from vacancies of Pd, Ge and O; interstitial Pd, Ge and O; the antisites O on Pd, O on Ge, Pd on O, Ge on O and Ge on Pd. Net charges are in brackets, with any spin. With its electrons paired, each is taken at its usual charges, or, if it has none, at growing charges of both signs, up to one that is too great for it, and beyond 4 only as far as its ions' full charges lead. Unpaired electrons are tried where one of those states has a level for them. A listed state needn't be the defect's stable one anywhere in the gap, and at a high charge may include carriers that the host traps beside it. The supercell has 72 atoms, and its images lie 9.9 Å apart. There, at one mean-value k-point, away from Γ, VASP relaxed 105 defect structures with PBEsol, and then, with r²SCAN+rVV10, each defect's best at each charge that it held. A relaxation stops, often at its first step in the second functional, once it is predicted to gain under 4 meV more in the first or 8 meV in the second, and that gain is counted. One that runs out of steps may have up to 50 meV left. The size correction (after Kumagai and Oba) uses a static permittivity of 3.7 to 14.9 by axis.", "A limit is the Fermi level at which the first of these native defects costs nothing, and says nothing of whether a dopant dissolves or is shallow.", "The remaining notes are on the crystal's structure and ground state.", "In our tests on compounds of Rh, Ir, Pd, Pt or Au with oxygen or a halogen, the gap in r²SCAN+rVV10 was typically 30 to 50% narrower than HSE06's, which may itself be too wide."], "caution": "Some of these results are doubtful; see the notes after them.", "structure": {"cell": {"a": 8.943, "b": 2.937, "c": 5.132, "beta": 101}, "sites": [["Pd", "2a", 0, 0, 0], ["Ge", "2d", 0, 0.5, 0.5], ["O", "4i", 0.1097, 0, 0.3792], ["O", "4i", 0.3891, 0, 0.1441]], "relaxed_in": "r²SCAN+rVV10", "starting_structure": "a calculated one from the Alexandria database"}, "values": {"host_band_gap_eV": 3.11, "p_type_limit_above_valence_band_eV": 0.89, "n_type_limit_below_conduction_band_eV": -0.72, "growth_for_these_limits": "the one that needs the least gas", "are_only_lower_bounds": true}, "ground_state": {"method": "r²SCAN+rVV10", "program": "our DFT code", "energy_above_hull_meV_per_atom": 95, "magnetic_order": "none"}, "notes_on_the_results": {"notes": ["Aligned by the mean electrostatic potential, HSE06's valence-band top lies 0.95 eV below r²SCAN+rVV10's, and its conduction-band bottom 0.36 eV above r²SCAN+rVV10's, whose gap is 1.79 eV with the supercell's settings. In compounds of Pd, HSE06's gap may err either way, and the limits with it, which we haven't checked. The chemical potentials are bounded by the crystal's competing phases, calculated in our DFT code with r²SCAN+rVV10 at 0 K, and by O₂ at 1000 K and 1 bar, with free energies from CODATA and the NIST-JANAF tables. Any lower form of its own formula is ignored. These energies put the crystal 95 meV per atom above its competing phases of other formulas, so it is taken as level with them, which narrows the chemical potentials' range or fixes them. No growth is in equilibrium with so unstable a crystal. Its own atoms' chemical potentials are on average 0.10 eV higher than those that are used, and one element's may be many times that, which could shift a limit either way.", "p-type limit: 0.89 eV, counted from the valence-band top into the gap. With the Fermi level there, interstitial Pd (3+, spin 1/2) costs nothing. This is with chemical potentials, counted from the elements at 0 K, of −0.98 eV for Pd, −5.17 eV for Ge and −0.27 eV for O, in equilibrium with solid GeO₂ from the Materials Project, solid PdO₂ (structure by analogy) and solid Pd₂O₃ from OQMD. By these energies the crystal can't form from O₂ at 1000 K and 1 bar (−1.10 eV for O), so the growth that needs the least of that gas is taken, whether or not it is the best. For p-type doping it is usually the worst. The limit depends on how stable solid PdO₂ and solid Pd₂O₃ really are, for which only a predicted structure was used.", "In that growth, with the Fermi level at the valence-band top, the formation energies, in the order in which the donors would pin it, are −2.66 eV for interstitial Pd (3+, spin 1/2), −3.27 eV for interstitial Pd (4+), −3.15 eV for interstitial Ge (4+), −1.21 eV for interstitial Ge (3+, spin 1/2), −1.49 eV for Ge on O (4+), −1.24 eV for Pd on O (4+), −1.30 eV for Pd on O (5+, spin 1/2), −0.74 eV for Pd on O (3+, spin 1/2), −0.94 eV for Ge on O (5+, spin 1/2), −0.45 eV for Pd on O (6+), −0.04 eV for Ge on O (3+, spin 1/2), −0.01 eV for the O vacancy (2+), 0.22 eV for Pd on O (2+), 1.35 eV for Ge on O (6+), 0.59 eV for the O vacancy (+, spin 1/2), 1.80 eV for interstitial Ge (2+), 2.84 eV for Ge on O (2+), 1.70 eV for Pd on O (+, spin 1/2), 4.25 eV for O on Ge (+, spin 1/2), 4.79 eV for O on Pd (+, spin 1/2) and 5.42 eV for Ge on O (+, spin 1/2). Where a defect costs more at a greater charge, by these energies it never takes that charge with the Fermi level in the gap. Interstitial Pd (3+, spin 1/2) has 6 O at 2.02 to 2.32 Å.", "n-type limit: −0.72 eV, counted from the conduction-band bottom into the gap, and so inside the band. Only with the Fermi level there would the Ge vacancy (4−) cost nothing. This is in the same growth. The limit depends on how stable solid PdO₂ and solid Pd₂O₃ really are, for which only a predicted structure was used.", "In that growth, with the Fermi level at the conduction-band bottom, the formation energies, in the order in which the acceptors would pin it, are 2.88 eV for the Ge vacancy (4−), 2.58 eV for the Ge vacancy (3−, spin 1/2), 3.48 eV for the Pd vacancy (4−), 3.04 eV for the Pd vacancy (3−, spin 1/2), 4.76 eV for O on Ge (4−), 3.75 eV for O on Ge (3−, spin 1/2), 5.37 eV for O on Pd (4−), 4.30 eV for O on Pd (3−, spin 1/2), 2.94 eV for the Pd vacancy (2−, spin 1), 3.07 eV for Pd on O (2−, spin 1), 3.79 eV for O on Ge (2−), 4.34 eV for interstitial O (2−), 4.62 eV for O on Pd (2−), 2.77 eV for Pd on O (−, spin 1/2), 3.76 eV for the Pd vacancy (−, spin 3/2), 3.91 eV for interstitial O (−, spin 1/2), 4.01 eV for O on Ge (−, spin 1/2), 4.39 eV for O on Pd (−, spin 3/2) and 7.09 eV for Ge on O (−, spin 3/2). Where a defect costs more at a greater charge, by these energies it never takes that charge with the Fermi level in the gap. Around the Ge vacancy (4−), its 6 nearest O (at first 1.90 to 1.93 Å away) move about 0.2 Å outwards.", "O on Pd (2+) and O on Ge (2+) are left out, since each doesn't hold that charge here, and takes electrons from the valence band or from distant atoms. O on Pd (6−), O on Pd (5−), O on Ge (6−), O on Ge (5−), Pd on O (4−), Pd on O (3−), Ge on O (2−), Ge on Pd (2−) and Ge on Pd (−) are left out, since each doesn't hold that charge here, and gives electrons to the conduction band or to distant atoms. Whether a defect holds a charge was tested only in PBEsol or r²SCAN, so a state that is left out might be held with the Fermi level between r²SCAN's band edge and HSE06's. Both limits lie beyond r²SCAN's own band edges, so such a state could pin the Fermi level sooner. Pd on Ge wasn't calculated, being neutral at the ions' usual charges. But such an added ion may take another charge, so a limit may be too hopeful. One of the runs for each of Pd on O (4−) and Ge on O (2−) gave no usable energy, so a cheaper form may have been missed. A hole or an electron in a wide orbital that is made of a band's own states is taken to move with that band's edge from r²SCAN to HSE06. The formation energies above include that change, which is 0.73 eV for interstitial Ge (2+), 1.90 eV for Ge on O (6+), 0.36 eV for Ge on O (+, spin 1/2), 0.73 eV for O on Pd (4−), 0.73 eV for O on Ge (4−) and 0.36 eV for Pd on O (2−, spin 1). Far inside a band, a charge state that wasn't calculated can form first. So may one that the defect doesn't hold at the band's edge. Such a limit can therefore be too hopeful, by up to about 1 eV.", "A separate study of interstitial Ge found a state at a charge of +4 that isn't counted here. In the same growth it would put the p-type limit at 1.20 eV, so the one that is given may be too hopeful.", "A self-trapped electron in the perfect crystal, which isn't counted here, costs nothing with the Fermi level 0.22 eV below the conduction-band bottom, so by this method it pins the Fermi level there first."]}, "run_times": {"this_property": ["Our DFT code, r²SCAN single point, 2 runs (6 atoms): 5 s (128 k-points) and 9 s (648 k-points) on 4 vCPUs (AMD EPYC).", "Our DFT code, r²SCAN single point with band energies, 3 runs (6 atoms, 128 k-points): from 6 s (bands at 45 k-points) to 8 s (bands at 235 k-points) on 4 vCPUs (AMD EPYC), summing to 20 s.", "Our DFT code, HSE06 single point with band energies (6 atoms, 128 k-points, bands at 4 k-points): 43 s on 16 vCPUs (AMD EPYC).", "Our DFT code, r²SCAN single point with band energies (6 atoms, 288 k-points, bands at 4 k-points): 7 s on 4 vCPUs (AMD EPYC).", "Our DFT code, r²SCAN DFPT Γ-point phonons, permittivity and Born charges with their ground state (6 atoms, 240 k-points, further k-points of its own for the field's response): 17 s on 16 vCPUs (AMD EPYC).", "pydefect, finite-size charge corrections, 148 runs: 2 to 4 s each on 4 vCPUs, summing to 5.8 min.", "Its runs, timed or not, include those on the perfect crystal, and any on an element, but not those behind its hull of competing phases."]}}